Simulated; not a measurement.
{"formula": "Hf2Zn3Ga3", "space_group": "Pmmm", "property": "orbital make-up of the electronic states", "method": {"name": "r²SCAN, with Löwdin's projections of the states", "program": "our DFT code", "known_error": "In our tests on 61 crystals, our DFT code and VASP agreed within 0.05 eV on a centre and 1 point on a share nine times in ten, but another choice of orbitals often changes a share by 10 to 60% of itself, and typically moves a centre by 0.1 eV, or by 0.3 for an early metal's d and 0.7 for a metal's p."}, "notes": ["Our DFT code projects the states on free atoms' orbitals, made orthogonal by Löwdin's method, and our own script averages over energy, so counts and shares are approximate.", "A shell's centre is the mean energy of the middle 80% of its filled states, over all its element's atoms, and its marks are the means around their 10% and 90% points. Its count includes its share of the bonds, so a formally empty shell has one too.", "In our tests against measurement (in arXiv:1505.05245 and arXiv:2007.11150), r²SCAN put the d states of Zn and Cd 1.6 to 3.2 eV too high.", "Energies are from the Fermi level, and states are counted down to −17 eV. A shell may have gaps between its marks, so its centre is a mean and needn't be a level. Weight in a distant band can pull a mark far out, and the centre too.", "Densities of states are of both spins, and are converged to about 5%, except beside narrow peaks and in dips. Those at the Fermi level are averaged over about 0.1 eV, so beside a steep edge they take in its tail.", "The rest of the states lies in shells that aren't named, such as most elements' outer s, or in no orbital, as between the atoms. Most metals' empty p shells aren't projected on, so their neighbours' counts and shares take in part of that weight.", "These states are calculated without spin–orbit coupling, which would split Hf 5d."], "values": {"filled_shells": {"Hf 5d": {"electrons_per_atom": 3.7, "centre_eV": -2.5, "lower_mark_eV": -6.8, "upper_mark_eV": -0.6}, "Zn 3d": {"electrons_per_atom": 9.9, "centre_eV": -7.65, "lower_mark_eV": -8.0, "upper_mark_eV": -7.2}, "Ga 4s": {"electrons_per_atom": 1.2, "centre_eV": -6.96, "lower_mark_eV": -9.9, "upper_mark_eV": -3.2}, "Ga 4p": {"electrons_per_atom": 2.5, "centre_eV": -3.72, "lower_mark_eV": -8.2, "upper_mark_eV": -1.1}}, "states_at_the_fermi_level_per_eV_per_atom": 0.22, "mean_states_per_eV_per_atom_in_ranges_from_the_fermi_level": {"−1.5 to 0 eV": 0.36, "−0.3 to 0 eV": 0.25, "0 to 0.3 eV": 0.21, "0 to 1.5 eV": 0.26}, "shares_at_the_fermi_level_percent": {"Hf 5d": 60, "Ga 4p": 23, "Ga 4s": 2, "Zn 3d": 2, "the rest": 13}, "states_at_the_fermi_level_per_eV_per_atom_of_its_element": {"Hf 5d": 0.53, "Zn 3d": 0.01, "Ga 4s": 0.011, "Ga 4p": 0.14}}, "structure": {"cell": {"a": 3.965, "b": 4.005, "c": 8.085}, "sites": [["Hf", "2q", 0, 0, 0.2541], ["Zn", "1b", 0.5, 0, 0], ["Zn", "1e", 0, 0.5, 0], ["Zn", "1g", 0, 0.5, 0.5], ["Ga", "1d", 0.5, 0, 0.5], ["Ga", "2t", 0.5, 0.5, 0.2409]], "relaxed_in": "r²SCAN", "starting_structure": "a calculated one, made by putting other elements into a structure from the Materials Project or the Crystallography Open Database and relaxing it with the learned potential PET-OMat"}, "ground_state": {"method": "r²SCAN", "program": "our DFT code", "energy_above_hull_meV_per_atom": 0, "magnetic_order": "none"}, "notes_on_the_results": {"notes": ["Within 1.5 eV of the Fermi level the density of states, per eV and atom and averaged over about 0.1 eV, is highest (0.64) at the lower end of that range. Within 1.5 eV of the Fermi level it is lowest (0.21) at +0.10 eV."]}, "run_times": {"this_property": ["Our DFT code, r²SCAN single point with density of states (8 atoms, 405 k-points, 2,176-point k-mesh for the density of states): 26 s on 16 vCPUs (AMD EPYC)."]}}